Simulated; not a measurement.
{"formula": "Ba2MnScTe5", "space_group": "Cmc2_1", "property": "Bader charges", "method": {"name": "r²SCAN+rVV10, with Bader's analysis of the density", "program": "our DFT code", "known_error": "In our tests on over 100 crystals, our DFT code's and VASP's mean charges of an element differed by 0.01 e in the median, and by about 0.3 e at most, in perchlorates, where our DFT code's match a calculation with all the electrons."}, "notes": ["Sites are numbered by element in the order of the structure's list, and are given only where an element's atoms differ by 0.05 e or more.", "A Bader charge is not an oxidation state: in a salt it's usually smaller, and in an alloy it also counts how the atoms share the space.", "Our own script averages the atoms' charges, and gives any maximum of the density on a bond between two like atoms of a non-metal or metalloid to those atoms.", "Electrons between the atoms, as in an electride, count as an atom's unless the density has a maximum there.", "The values leave out spin–orbit coupling.", "The remaining notes are on the crystal's structure and ground state.", "r²SCAN+rVV10 can give a metal moments that are too large, or that the real one lacks, and can choose the wrong order."], "values": {"mean_charges_e": {"Ba": 1.4, "Mn": 0.89, "Sc": 1.7, "Te": -1.08}, "charges_of_unlike_sites_e": {"Te1": -0.86, "Te2": -1.13, "Te3": -1.18, "Te4": -1.21, "Te5": -1.01}, "mean_basin_volumes_Å3": {"Ba": 27.9, "Mn": 15.7, "Sc": 12.3, "Te": 44.2}}, "structure": {"cell": {"a": 4.462, "b": 19.718, "c": 13.869}, "sites": [["Ba", "4a", 0, 0.1247, 0], ["Ba", "4a", 0, 0.1256, 0.3668], ["Mn", "4a", 0, 0.4377, 0.1038], ["Sc", "4a", 0, 0.2, 0.6982], ["Te", "4a", 0, 0.0439, 0.7067], ["Te", "4a", 0, 0.3065, 0.0505], ["Te", "4a", 0, 0.3016, 0.3355], ["Te", "4a", 0, 0.3442, 0.6837], ["Te", "4a", 0, 0.4993, 0.9369]], "relaxed_in": "r²SCAN+rVV10", "starting_structure": "a calculated one from the Alexandria database"}, "ground_state": {"method": "r²SCAN+rVV10", "program": "our DFT code", "energy_above_hull_meV_per_atom": 48, "magnetic_order": "ferromagnetic"}, "run_times": {"this_property": ["Our DFT code, r²SCAN+rVV10 single point with Bader charges (18 atoms, 160 k-points, spin-polarised): 2.7 min on 16 vCPUs (AMD EPYC)."]}}